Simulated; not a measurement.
{"conductor": "MoSi2 (C11b)", "space_group": "I4/mmm (139)", "shape": "a free-standing wire along [001]", "atoms_in_the_bare_cut's_repeat": "Mo25Si50", "nominal_diameter_nm_at_r²SCAN's_lattice": 1.28, "series": ["The wires of MoSi2 (C11b) along [001]", "Conductors' bare wires of about 1.25 nm in diameter"], "about": "The ballistic conductance counts the channels that are open along the current, with the atoms at rest. It's the most that this perfect periodic structure could pass, with ideal contacts, and isn't a resistivity: a real line conducts far less once it's longer than a mean free path, and roughness can scatter its surface's states most.", "method": "Plane-wave PAW DFT in VASP, in r²SCAN, PBEsol and RPBE, at 450 eV, with the datasets Si and Mo_pv, about 11 Å of vacuum and no dipole correction. The structure is r²SCAN's, and in PBEsol and RPBE it's scaled evenly to that method's own bulk volume, without being relaxed again. The self-consistent run, which gives the work function, has a Gaussian smearing of 0.06 eV, and k-points that span 60 Å or more. In its fixed potential we took the bands and their slopes at 33 k-points in r²SCAN, on a mesh that is 3 times as fine near the Fermi level. Our own script then continued each level linearly across its cell of that mesh, found the chemical potential at 300 K, and averaged the number of open channels over the electrons' energies. The bulk's values are calculated likewise, along the same direction. The nominal diameter and cross-section are those of a cylinder that holds the conductor's atoms at the bulk's mean volume for an atom. The excess energy is at 0 K, over as much of the bulk crystal as its atoms make. 1 fΩ m² is 10⁻¹⁵ Ω m², and one quantum is 77.5 µS.", "structure_found_by": "Of the round cuts of about this diameter through the crystal, we took the one that breaks the fewest bonds for its girth and keeps near the formula, by a count of bonds and not by DFT. It keeps r²SCAN's bulk lattice along its axis, in the shortest repeat. PBEsol relaxed all its atoms, both as cut and from a shaken start with no symmetry. The shaken one ended no lower, to within 18 meV, so r²SCAN then relaxed the other. Longer repeats and other packings weren't searched, so it needn't be the lowest form, and a real wire might reconstruct or break up. r²SCAN's relaxation has 0.1 eV of smearing, and k-points that span 40 Å or more. With those it also tried a start with parallel moments and one with mixed signs. The cell is 0.010 eV lower with moments, so it was relaxed again with them, and the other methods start from those. Each method's final run also started from larger moments, whose state is taken, with no further relaxation, if it's over 3 meV lower. Another magnetic order may be lower still.", "tests": "Our sums gave free electrons' exact conductance within 1% in one, two and three dimensions, but they can miscount at a node or a small gap, usually upwards, unless the mesh there is very fine. Several metals' bulk conductances are within about 1% of those that a second code, our DFT code, gave by another method, and CoSi's and CuAl2's within 3%. A finer mesh moved most tested bulks' by at most about 1%. In six wires, of Cu, Ru, Mo, NiAl, CoSi and NbAs, a cutoff of 600 eV, 5 Å more vacuum or denser k-points in the self-consistent run moved r²SCAN's conductance by at most 1.3%, its excess energy by 0.2% and its work function by 0.09 eV (2%). Two other settings matter more. ", "lab_check": "The conductance hasn't been checked against measurements. The work functions missed our check, on 24 clean faces of ten elements, in films of 1.5 nm or more, against Derry, Kern and Worth's recommended values (as arXiv:1902.07811 quotes them). On average r²SCAN's were 0.28 eV (5.9%) off, PBEsol's 0.20 eV (4.2%) and RPBE's 0.41 eV (8.7%), mostly too low, where our mark was 5%. Their changes between faces were 38 to 43% off, against a mark of 35%, though about 89% had the right sign.", "doubts": ["Some of these results are doubtful; see the notes after them."], "results": {"r²SCAN": {"ballistic_conductance_along": {"[001]": {"in_quanta_of_2e2_over_h": 4.79, "per_area_of_the_cross_section_per_fOhm_m2": 0.289, "the_bulk's_per_fOhm_m2": 0.12, "over_the_bulk's": 2.41, "quanta_with_the_chemical_potential_shifted_by_eV": {"-0.2": 8.35, "-0.1": 6.31, "+0.1": 6.81, "+0.2": 6.74}, "percent_in_the_up_spin": 49, "conductivity_over_the_bulk's_if_all_states_had_one_lifetime": 1.82}}, "density_of_states_at_the_chemical_potential_per_eV_and_atom_of_the_conductor": 0.148, "the_bulk's_density_of_states": 0.0679, "work_function_eV": 4.28, "excess_energy_eV_per_atom": 0.627, "excess_energy_per_nominal_surface_J_m2": 2.4, "moments_in_the_atoms'_spheres_muB": {"least": -0.01, "most": 0.2, "sum": 1.01}}, "PBEsol": {"lengths_scaled_by": 0.9975, "ballistic_conductance_along": {"[001]": {"in_quanta_of_2e2_over_h": 6.53, "per_area_of_the_cross_section_per_fOhm_m2": 0.396, "the_bulk's_per_fOhm_m2": 0.141, "over_the_bulk's": 2.82, "quanta_with_the_chemical_potential_shifted_by_eV": {"-0.2": 9.71, "-0.1": 6.55, "+0.1": 6.58, "+0.2": 6.34}, "conductivity_over_the_bulk's_if_all_states_had_one_lifetime": 1.76}}, "density_of_states_at_the_chemical_potential_per_eV_and_atom_of_the_conductor": 0.368, "the_bulk's_density_of_states": 0.0801, "work_function_eV": 4.35, "excess_energy_eV_per_atom": 0.671, "excess_energy_per_nominal_surface_J_m2": 2.58, "moments_in_the_atoms'_spheres_muB": "none"}, "RPBE": {"lengths_scaled_by": 1.0085, "ballistic_conductance_along": {"[001]": {"in_quanta_of_2e2_over_h": 6.01, "per_area_of_the_cross_section_per_fOhm_m2": 0.357, "the_bulk's_per_fOhm_m2": 0.13, "over_the_bulk's": 2.73, "quanta_with_the_chemical_potential_shifted_by_eV": {"-0.2": 9.44, "-0.1": 6.19, "+0.1": 7.11, "+0.2": 6.54}, "conductivity_over_the_bulk's_if_all_states_had_one_lifetime": 1.73}}, "density_of_states_at_the_chemical_potential_per_eV_and_atom_of_the_conductor": 0.372, "the_bulk's_density_of_states": 0.0802, "work_function_eV": 4.17, "excess_energy_eV_per_atom": 0.556, "excess_energy_per_nominal_surface_J_m2": 2.09, "moments_in_the_atoms'_spheres_muB": "none"}}, "agreement_on_the_conductance_per_area": {"[001]": {"range_across_methods_as_percent_of_their_mean": 31, "it_is": "above the bulk's in every method"}}, "inside_the_wire": {"about": "In r²SCAN. The shares of the conductance along [001] weigh each state by its projections on the atoms' spheres, which favour d orbitals.", "a_bond_joins_atoms_of_the_ideal_cut_within_A": 3.13, "percent_of_the_bulk's_bonds_lost": 16, "mean_change_in_a_bond's_length_percent": -1.1, "widest_distance_across_between_nuclei_A": 12.6, "percent_of_atoms_that_lost_a_bond": 64, "percent_of_the_conductance_on_those": 90}, "structure_in_r²SCAN": {"repeat_A": [[7.8199, 0.0, 0.0]], "currents'_directions": {"[001]": [1.0, 0.0, 0.0]}, "atoms_A": [["Mo", 0.0, 5.95, 10.306], ["Si", 2.587, 5.95, 10.306], ["Si", 5.233, 5.95, 10.306], ["Mo", 3.91, 7.523, 11.879], ["Mo", 3.91, 4.377, 11.879], ["Mo", 3.91, 7.523, 8.732], ["Mo", 3.91, 4.377, 8.732], ["Si", 6.522, 7.55, 11.906], ["Si", 6.522, 4.35, 11.906], ["Si", 6.522, 7.55, 8.705], ["Si", 6.522, 4.35, 8.705], ["Si", 1.298, 7.55, 11.906], ["Si", 1.298, 4.35, 11.906], ["Si", 1.298, 7.55, 8.705], ["Si", 1.298, 4.35, 8.705], ["Mo", 0.0, 5.95, 13.425], ["Mo", 0.0, 9.069, 10.306], ["Mo", 0.0, 2.831, 10.306], ["Mo", 0.0, 5.95, 7.186], ["Si", 2.619, 5.95, 13.498], ["Si", 2.619, 9.142, 10.306], ["Si", 2.619, 2.758, 10.306], ["Si", 2.619, 5.95, 7.113], ["Si", 5.201, 5.95, 13.498], ["Si", 5.201, 9.142, 10.306], ["Si", 5.201, 2.758, 10.306], ["Si", 5.201, 5.95, 7.113], ["Mo", 0.0, 9.08, 13.436], ["Mo", 0.0, 2.82, 13.436], ["Mo", 0.0, 9.08, 7.176], ["Mo", 0.0, 2.82, 7.176], ["Si", 2.63, 9.103, 13.458], ["Si", 2.63, 2.797, 13.458], ["Si", 2.63, 9.103, 7.153], ["Si", 2.63, 2.797, 7.153], ["Si", 5.19, 9.103, 13.458], ["Si", 5.19, 2.797, 13.458], ["Si", 5.19, 9.103, 7.153], ["Si", 5.19, 2.797, 7.153], ["Mo", 3.91, 7.48, 15.012], ["Mo", 3.91, 10.656, 11.836], ["Mo", 3.91, 4.42, 15.012], ["Mo", 3.91, 10.656, 8.776], ["Mo", 3.91, 1.244, 11.836], ["Mo", 3.91, 7.48, 5.599], ["Mo", 3.91, 1.244, 8.776], ["Mo", 3.91, 4.42, 5.599], ["Si", 6.551, 7.501, 15.056], ["Si", 6.551, 10.7, 11.857], ["Si", 6.551, 4.399, 15.056], ["Si", 6.551, 10.7, 8.755], ["Si", 6.551, 1.2, 11.857], ["Si", 6.551, 7.501, 5.555], ["Si", 6.551, 1.2, 8.755], ["Si", 6.551, 4.399, 5.555], ["Si", 1.269, 7.501, 15.056], ["Si", 1.269, 10.7, 11.857], ["Si", 1.269, 4.399, 15.056], ["Si", 1.269, 10.7, 8.755], ["Si", 1.269, 1.2, 11.857], ["Si", 1.269, 7.501, 5.555], ["Si", 1.269, 1.2, 8.755], ["Si", 1.269, 4.399, 5.555], ["Mo", 0.0, 5.95, 16.537], ["Mo", 0.0, 12.181, 10.306], ["Mo", 0.0, -0.281, 10.306], ["Mo", 0.0, 5.95, 4.075], ["Si", 2.598, 5.95, 16.624], ["Si", 2.598, 12.268, 10.306], ["Si", 2.598, -0.368, 10.306], ["Si", 2.598, 5.95, 3.987], ["Si", 5.222, 5.95, 16.624], ["Si", 5.222, 12.268, 10.306], ["Si", 5.222, -0.368, 10.306], ["Si", 5.222, 5.95, 3.987]], "their_moments_muB": [0.0, 0.0, 0.0, 0.0, 0.0, 0.0, 0.0, 0.0, 0.0, 0.0, 0.0, 0.0, 0.0, 0.0, 0.0, -0.01, -0.01, -0.01, -0.01, 0.0, 0.0, 0.0, 0.0, 0.0, 0.0, 0.0, 0.0, 0.01, 0.01, 0.01, 0.01, 0.0, 0.0, 0.0, 0.0, 0.0, 0.0, 0.0, 0.0, -0.01, -0.01, -0.01, -0.01, -0.01, -0.01, -0.01, -0.01, 0.0, 0.0, 0.0, 0.0, 0.0, 0.0, 0.0, 0.0, 0.0, 0.0, 0.0, 0.0, 0.0, 0.0, 0.0, 0.0, 0.12, 0.12, 0.12, 0.12, 0.0, 0.0, 0.0, 0.0, 0.0, 0.0, 0.0, 0.0]}, "notes_on_the_results": {"doubts": ["It has moments in r²SCAN, unlike the bulk in these runs. r²SCAN tends to overestimate a metal's moments, so they may be too large or spurious.", "The methods differ by over half on the largest moment, which is part of their spread.", "Its moments gain only 10 meV, on few k-points, and weren't checked on denser ones, which removed some such gains in other wires."]}, "run_times": ["r²SCAN relaxation of a bulk crystal, in VASP, 2 runs (3 atoms): 66 to 120 s each on 16 vCPUs (AMD EPYC).", "r²SCAN bands of a bulk crystal, in VASP (3 atoms): 1,870 s on 32 vCPUs (AMD EPYC).", "PBEsol relaxation of a bulk crystal, in VASP, 2 runs (3 atoms): 22 to 82 s each on 16 vCPUs (AMD EPYC).", "PBEsol bands of a bulk crystal, in VASP (3 atoms): 636 s on 32 vCPUs (AMD EPYC).", "RPBE relaxation of a bulk crystal, in VASP, 2 runs (3 atoms): 21 to 88 s each on 16 vCPUs (AMD EPYC).", "RPBE bands of a bulk crystal, in VASP (3 atoms): 575 s on 32 vCPUs (AMD EPYC).", "PBEsol relaxation of a wire, in VASP, 2 runs (75 atoms): 1,836 to 2,435 s each on 32 vCPUs (AMD EPYC).", "r²SCAN relaxation of a wire, in VASP, 2 runs (75 atoms): 2,003 to 2,429 s each on 32 vCPUs (AMD EPYC).", "r²SCAN single point of a wire, in VASP, 3 runs (75 atoms): 2,883 to 4,557 s each on 32 vCPUs (AMD EPYC, Intel Xeon).", "r²SCAN bands of a wire, in VASP (75 atoms): 20,168 s on 32 vCPUs (AMD EPYC).", "r²SCAN single point of a bulk crystal, in VASP (3 atoms): 113 s on 16 vCPUs (AMD EPYC).", "PBEsol bands of a wire, in VASP (75 atoms): 14,208 s on 32 vCPUs (AMD EPYC).", "PBEsol single point of a wire, in VASP (75 atoms): 1,872 s on 32 vCPUs (Intel Xeon).", "PBEsol single point of a bulk crystal, in VASP (3 atoms): 66 s on 16 vCPUs (AMD EPYC).", "RPBE bands of a wire, in VASP (75 atoms): 16,178 s on 32 vCPUs (AMD EPYC).", "RPBE single point of a wire, in VASP (75 atoms): 1,754 s on 32 vCPUs (AMD EPYC).", "RPBE single point of a bulk crystal, in VASP (3 atoms): 81 s on 16 vCPUs (AMD EPYC)."]}